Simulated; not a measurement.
{"formula": "Mn8O10Cl3", "space_group": "P1", "property": "band gap", "method": {"name": "HSE06, without phonons or spin–orbit coupling", "program": "dft", "known_error": "In our tests on 44 magnetic insulators of 3d metals, HSE06 missed the measured gap, mostly an edge of absorption, by 0.7 eV on average, and was usually too wide."}, "notes": ["Whether the gap is direct is judged in the zone of the magnetic cell, which is twice as large as the crystal's primitive cell and folds its bands.", "Excitations within a partly filled d shell can absorb light far below this gap.", "The remaining notes are on the crystal's structure and ground state.", "r²SCAN+U can choose the wrong magnetic order, or give one to a crystal that really has none.", "With a U, an order of the d orbitals can distort a crystal far more than it really does."], "values": {"band_gap_eV": 2.51, "gap_type": "direct", "least_direct_gap_eV": 2.51, "sizes_of_the_largest_moments_within_atomic_spheres_μB": {"Mn": 4.53, "Cl": 0.13}}, "structure": {"cell": {"a": 9.276, "b": 9.276, "c": 9.281, "alpha": 119.69, "beta": 90.46, "gamma": 119.71}, "sites": [["Mn", "1a", 0, 0, 0], ["Mn", "1a", 0.0002, 0.2967, 0.2957], ["Mn", "1a", 0.0004, 0.6486, 0.647], ["Mn", "1a", 0.0042, 0.9997, 0.6421], ["Mn", "1a", 0.0067, 0.2964, 0.6405], ["Mn", "1a", 0.2505, 0.1484, 0.3971], ["Mn", "1a", 0.3472, 0.0001, 0.0048], ["Mn", "1a", 0.3518, 0.0018, 0.6479], ["Mn", "1a", 0.3583, 0.6603, 0.6522], ["Mn", "1a", 0.4979, 0.647, 0.1468], ["Mn", "1a", 0.6432, 0.2971, 0.3002], ["Mn", "1a", 0.6482, 0.2955, 0.6461], ["Mn", "1a", 0.6537, 0.6593, 0.6524], ["Mn", "1a", 0.7504, 0.1483, 0.8972], ["Mn", "1a", 0.9942, 0.6388, 0.2905], ["Mn", "1a", 0.9949, 0.6356, 0.9929], ["O", "1a", 0.0877, 0.8222, 0.2337], ["O", "1a", 0.0957, 0.8438, 0.949], ["O", "1a", 0.0973, 0.1497, 0.2448], ["O", "1a", 0.1005, 0.8446, 0.5409], ["O", "1a", 0.1033, 0.1468, 0.5438], ["O", "1a", 0.1073, 0.4536, 0.5463], ["O", "1a", 0.3016, 0.8559, 0.7536], ["O", "1a", 0.3979, 0.1488, 0.2509], ["O", "1a", 0.404, 0.1496, 0.551], ["O", "1a", 0.4131, 0.4744, 0.5596], ["O", "1a", 0.588, 0.1482, 0.0598], ["O", "1a", 0.5961, 0.1485, 0.7439], ["O", "1a", 0.6035, 0.8554, 0.7506], ["O", "1a", 0.6992, 0.4534, 0.5521], ["O", "1a", 0.8948, 0.442, 0.3452], ["O", "1a", 0.8964, 0.4416, 0.0451], ["O", "1a", 0.8997, 0.4412, 0.7413], ["O", "1a", 0.9037, 0.1486, 0.0517], ["O", "1a", 0.9051, 0.8556, 0.7488], ["O", "1a", 0.9139, 0.1496, 0.7349], ["Cl", "1a", 0.3037, 0.6478, 0.9505], ["Cl", "1a", 0.3054, 0.2566, 0.9533], ["Cl", "1a", 0.3054, 0.6509, 0.3457], ["Cl", "1a", 0.6967, 0.0419, 0.3442], ["Cl", "1a", 0.6975, 0.6488, 0.9501], ["Cl", "1a", 0.6987, 0.6506, 0.3445]], "relaxed_in": "r²SCAN+U (U = 1.7 eV on Mn)", "starting_structure": "a measured one from the Crystallography Open Database"}, "ground_state": {"method": "r²SCAN+U", "program": "dft", "energy_above_hull_meV_per_atom": 0, "band_gap_eV": 1.14, "magnetic_order": "antiferromagnetic"}, "notes_on_the_results": {"notes": ["The remaining notes are on the crystal's structure and ground state.", "The crystal's structure is within 0.1 Å of space group I422.", "The crystal's relaxation began in space group I4/mmm with 42 atoms in the primitive cell, and didn't keep that symmetry."]}, "run_times": {"this_property": ["HSE06 single point with band energies (84 atoms, 4 k-points, bands at 3 k-points, spin-polarised): 4.8 min on 32 vCPUs (AMD EPYC)."]}}